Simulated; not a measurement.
{"formula": "CmTeI", "space_group": "Pmmn", "property": "relaxed structure and formation energy", "method": {"name": "r²SCAN+rVV10", "program": "dft", "known_error": "On compounds of Pa to Cm in our tests, with or without rVV10, it missed over 50 measured formation enthalpies by 0.07 to 0.08 eV per atom and 147 volumes by 2.2% on average."}, "notes": ["DFT took every step of the relaxation. No distortion of lower symmetry was looked for, except any that an order of spins or orbitals brings, so the crystal may be unstable against one.", "The values with spin–orbit coupling rest on a further run, with no atom moved and the spins started along c. All the others leave it out. With Pa to Cm we haven't tested the coupling's effect on the formation energy against measurement, and it can differ much between functionals and between programs.", "The hull is built from a list of measured and predicted phases of these elements, in the same method. Most of those were relaxed by a learned potential and then loosely by DFT, which in a few left the potential's cell as it was.", "In our tests the cohesive energies of Th to Cm missed by up to 1 eV per atom.", "The density takes Cm's mass number as 247.", "Our list of phases has no other structure of this formula, so none was compared.", "Nearly all the compounds of Cm from which the hull is built are copies of like elements' compounds, so a missing competing phase is likelier than usual.", "Curium has no stable isotope, so this crystal is radioactive.", "Its gap is called direct or indirect in the zone of the magnetic cell, which is twice as large as the crystal's primitive cell and folds its bands.", "The gap in r²SCAN+rVV10 is typically 20 to 30% too narrow, by our tests.", "With spin–orbit coupling a gap in r²SCAN+rVV10 is usually too narrow, so it needn't be nearer the real one than the gap without.", "r²SCAN+rVV10 can choose the wrong magnetic order, or give one to a crystal that really has none."], "caution": "Some of these results are doubtful; see the notes after them.", "values": {"formation_energy_eV_per_atom": -1.526, "energy_above_hull_meV_per_atom": 24, "cohesive_energy_eV_per_atom": 4.22, "band_gap_eV": 1.89, "gap_is_direct": false, "least_direct_gap_eV": 1.95, "density_g_per_cm3": 6.99, "volume_Å3_per_atom": 39.71, "magnetic_order": "antiferromagnetic", "kind_of_order_is_decided_in_this_method": true, "net_moment_μB_per_formula_unit": 0.0, "formation_energy_with_spin_orbit_eV_per_atom": -1.495, "band_gap_with_spin_orbit_eV": 1.6, "dimensions_of_bonding": 2, "is_polar": false, "nearest_neighbours_Å": {"Cm–I": 3.09, "Cm–Te": 3.1}, "neighbours": {"Cm": "2 I at 3.09 Å and 4 Te (2 at 3.10 and 2 at 3.13 Å) [CmI₂Te₄ octahedron]", "Te": "4 Cm (2 at 3.10 and 2 at 3.13 Å)", "I": "2 Cm at 3.09 Å (92° apart)"}, "lowest_mixture_of_other_formulas": [{"formula": "Cm2Te3", "space_group": "Pnma", "share_of_atoms": 0.556, "formation_energy_eV_per_atom": -1.562, "structure_is_by_analogy": true}, {"formula": "CmI3", "space_group": "Cmcm", "share_of_atoms": 0.444, "formation_energy_eV_per_atom": -1.534, "structure_is_by_analogy": true}], "energy_above_that_mixture_meV_per_atom": 24}, "structure": {"origin_choice": 2, "cell": {"a": 4.429, "b": 6.189, "c": 8.693}, "sites": [["Cm", "2a", 0.25, 0.25, 0.1403], ["Te", "2b", 0.25, 0.75, 0.1148], ["I", "2b", 0.25, 0.75, 0.6122]], "relaxed_in": "r²SCAN+rVV10", "before_relaxation": {"source": "a guess, made by putting other elements into another crystal's structure, with its cell estimated from like compounds, by learned potentials and a fit to DFT's volumes", "space_group": "Pmmn", "origin_choice": 2, "cell": {"a": 4.473, "b": 6.167, "c": 10.08}, "sites": [["Cm", "2a", 0.25, 0.25, 0.1213], ["Te", "2b", 0.25, 0.75, 0.0946], ["I", "2b", 0.25, 0.75, 0.6685]]}}, "notes_on_the_results": {"notes": ["The crystal's relaxation moved far from the starting structure.", "Through its 4 Te and 2 I, Cm shares edges with 6 Cm, and corners with 2 Cm (Cm–Te–Cm 172°).", "The strongest bonds, judged by their lengths, form layers, and the shortest contact between those is I–I at 4.28 Å.", "The formation energy is relative to antiferromagnetic distorted double hcp Cm, trigonal Te and solid I₂."]}, "run_times": {"relaxation_and_ground_state": ["r²SCAN+rVV10 single point, 12 runs (spin-polarised): from 28 s (6 atoms, 36 k-points, light settings) to 68 s (12 atoms, 18 k-points, light settings) on 4 vCPUs (Intel Xeon), summing to 9.1 min.", "r²SCAN+rVV10 single point, 3 runs (12 atoms, 60 k-points, spin-polarised, light settings): 13 to 25 s each on 16 vCPUs, summing to 54 s.", "r²SCAN+rVV10 relaxation (6 atoms, 36 k-points, spin-polarised, 12 steps): 4.3 min on 4 vCPUs (Intel Xeon).", "r²SCAN+rVV10 relaxation, 4 runs (spin-polarised, 4 steps): from 35 s (6 atoms, 54 k-points) to 91 s (6 atoms, 210 k-points) on 16 vCPUs (Intel Xeon), summing to 4.6 min.", "r²SCAN+rVV10 single point with band energies, 3 runs (12 atoms, spin-polarised): from 27 s (16 k-points, bands at 13 k-points) to 1.8 min (105 k-points, bands at 71 k-points) on 16 vCPUs (Intel Xeon), summing to 3.0 min.", "r²SCAN+rVV10+SOC single point with band energies, 2 runs (12 atoms, 16 k-points): 3.1 min (bands at 13 k-points) and 21 min (with a search for the band edges over many further k-points) on 16 vCPUs.", "Together these used 9.7 vCPU-hours."]}}